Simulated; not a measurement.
{"formula": "Ca2Rh5SiB2", "space_group": "P4/mbm", "property": "relaxed structure and formation energy", "method": {"name": "r²SCAN", "program": "dft", "known_error": "On alloys and other crystals with few anions or none in our tests, it missed measured formation enthalpies by 0.05 eV per atom and volumes by 1.5% on average. Its competing phases and elements may have used any of our builds. Put on one zero, their energies agreed within 0.13 meV per atom in nine of ten, but about one magnetic run in fifty ended in another state."}, "notes": ["A learned potential took the relaxation's first steps, and DFT finished it. No distortion of lower symmetry was looked for, except any that an order of spins or orbitals brings, so the crystal may be unstable against one.", "The hull is built from a list of measured and predicted phases of these elements, in the same method. Most of those were relaxed by a learned potential and then loosely by DFT, which in a few left the potential's cell as it was.", "In our tests the cohesive energies of 22 transition metals missed by 0.4 eV per atom on average, and a compound carries its elements' errors in proportion.", "The states at the Fermi level are averaged over about 0.1 eV.", "A label such as Rh1 counts that element's sites, in the structure's order.", "Our list of phases has no other structure of this formula, so none was compared."], "values": {"formation_energy_eV_per_atom": -0.708, "energy_above_hull_meV_per_atom": 50, "cohesive_energy_eV_per_atom": 5.55, "band_gap_eV": 0.0, "states_at_fermi_level_per_eV_per_atom": 0.22, "unenhanced_sommerfeld_coefficient_mJ_per_K2_per_mol_of_atoms": 0.52, "density_g_per_cm3": 7.97, "volume_Å3_per_atom": 13.43, "magnetic_order": "none", "dimensions_of_bonding": 3, "is_polar": false, "nearest_neighbours_Å": {"Rh–B": 2.21, "Rh–Si": 2.6, "Ca–B": 2.7}, "neighbours": {"Ca": "3 B (1 at 2.70 and 2 at 2.90 Å), 10 Rh (2 at 2.80, 4 at 2.87 and 4 at 2.95 Å) and 2 Ca at 2.95 Å", "Rh1": "4 B at 2.22 Å, 4 Ca at 2.80 Å and 6 Rh (4 at 2.81 and 2 at 2.95 Å)", "Rh2": "2 B at 2.21 Å (84° apart), 2 Si at 2.60 Å, 6 Rh (1 at 2.81, 3 at 2.95 and 2 at 3.02 Å) and 4 Ca (2 at 2.87 and 2 at 2.95 Å)", "Si": "8 Rh at 2.60 Å and 2 Si at 2.95 Å", "B": "6 Rh (4 at 2.21 and 2 at 2.22 Å) and 3 Ca (1 at 2.70 and 2 at 2.90 Å)"}, "shortest_distances_of_other_pairs_Å": {"Ca–Si": 3.52}, "lowest_mixture_of_other_formulas": [{"formula": "CaRh3B2", "space_group": "P6/mmm", "share_of_atoms": 0.6, "formation_energy_eV_per_atom": -0.687, "structure_is_from": "the Materials Project"}, {"formula": "CaRh2Si", "space_group": "P6_3/mmc", "share_of_atoms": 0.4, "formation_energy_eV_per_atom": -0.865, "structure_is_from": "OQMD"}], "energy_above_that_mixture_meV_per_atom": 50}, "structure": {"cell": {"a": 9.541, "c": 2.951}, "sites": [["Ca", "4g", 0.1764, 0.6764, 0], ["Rh", "2c", 0, 0.5, 0.5], ["Rh", "8j", 0.0677, 0.2133, 0.5], ["Si", "2a", 0, 0, 0], ["B", "4g", 0.3766, 0.8766, 0]], "relaxed_in": "r²SCAN", "before_relaxation": {"source": "a calculated one from the Alexandria database", "space_group": "P4/mbm", "cell": {"a": 9.627, "c": 2.968}, "sites": [["Ca", "4g", 0.1763, 0.6763, 0], ["Rh", "2c", 0, 0.5, 0.5], ["Rh", "8j", 0.068, 0.2129, 0.5], ["Si", "2a", 0, 0, 0], ["B", "4g", 0.3767, 0.8767, 0]]}}, "notes_on_the_results": {"notes": ["The formation energy is relative to fcc Ca, fcc Rh, diamond Si and α-rhombohedral B.", "No lower state came from starting with parallel spins.", "Its electrons could fill whole bands, but these overlap the next by at least 1.63 eV."]}, "run_times": {"relaxation_and_ground_state": ["The learned potential PET-MAD, first guess at the structure, which DFT may not use (20 atoms): 11 s on 4 vCPUs (AMD EPYC).", "r²SCAN single point, 4 runs (20 atoms): from 23 s to 50 s (both of those: 126 k-points, spin-polarised, light settings) on 4 vCPUs (Intel Xeon), summing to 2.1 min.", "r²SCAN single point (20 atoms, 324 k-points): 13 s on 16 vCPUs (Intel Xeon).", "r²SCAN relaxation (20 atoms, 144 k-points, 6 steps): 18 s on 16 vCPUs (Intel Xeon).", "r²SCAN single point with band energies (20 atoms, 162 k-points, bands at 114 k-points): 29 s on 16 vCPUs (Intel Xeon).", "Together these used 25 vCPU-minutes."]}}